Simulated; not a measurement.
{"formula": "NaMnZr2F11", "space_group": "C2/m", "property": "effective masses", "method": {"name": "r²SCAN+U without spin–orbit coupling or phonons, as the bare bands' conductivity masses, averaged over each edge's carriers at 300 K", "program": "The DFT code and BoltzTraP2 26.3.1"}, "notes": ["A carrier's mass is the harmonic mean over directions.", "The distance to the next band is the least at one k-point, among the states within 0.1 eV of the edge.", "The masses are averaged over magnetic domains.", "The moments are held in their order, which a real crystal may have lost at 300 K. Another order, even of nearly the same energy, can halve or double a heavy mass.", "Values are capped at 50 mₑ. A heavier mass is only rough, and the interpolation's noise can make it far too light.", "These masses can depend strongly on the U, and with the same U two codes differed by a quarter in one of our tests. Real carriers in such a crystal may hop as small polarons, which are left out.", "The remaining notes are on the crystal's structure and ground state.", "In our tests on five chlorides and bromides, the gap in r²SCAN with a U was up to 1.5 eV too narrow. We have tested no fluoride, whose gap may be several eV too narrow.", "r²SCAN+U can choose the wrong magnetic order, or give one to a crystal that really has none."], "caution": "Some of these results are doubtful; see the notes after them.", "values": {"electron_mass_mₑ": 6.3, "electron_masses_by_direction_mₑ": {"along c": 2.1, "normal to the bc plane": "over 50", "along b": "over 50"}, "electron_density_of_states_mass_mₑ": 16, "effective_density_of_conduction_states_at_300_K_per_cm3": 1.5e+21, "distance_to_the_next_conduction_band_of_its_spin_eV": 0.0, "hole_mass_mₑ": "over 50", "hole_masses_by_direction_mₑ": {"at 5° from c": "over 50", "along b": "over 50", "at 5° from the normal to the bc plane": "over 50"}, "hole_density_of_states_mass_mₑ": 28, "effective_density_of_valence_states_at_300_K_per_cm3": 3.6e+21, "distance_to_the_next_valence_band_of_its_spin_eV": 0.02}, "structure": {"cell": {"a": 9.239, "b": 6.816, "c": 7.831, "beta": 116.27}, "sites": [["Na", "2a", 0, 0, 0], ["Mn", "2c", 0, 0, 0.5], ["Zr", "4i", 0.4983, 0, 0.7676], ["F", "2d", 0, 0.5, 0.5], ["F", "4g", 0, 0.3302, 0], ["F", "4i", 0.2544, 0, 0.6506], ["F", "4i", 0.2654, 0, 0.1063], ["F", "8j", 0.0118, 0.209, 0.3057]], "relaxed_in": "r²SCAN+U (U = 1.7 eV on Mn)", "starting_structure": "a measured one from the Crystallography Open Database"}, "ground_state": {"method": "r²SCAN+U", "program": "dft", "energy_above_hull_meV_per_atom": 1, "magnetic_order": "antiferromagnetic", "kind_of_order_is_decided_in_this_method": false}, "notes_on_the_results": {"notes": ["Electrons: 2.14 mₑ along c, 130 normal to the bc plane and over 240 along b, with a harmonic mean of 6.26. Their density-of-states mass, with all bands and valleys, is 15.6 mₑ. At the edge's own wavevector, the next band of its spin lies 0.23 eV higher. Among the states within 0.1 eV of the edge, that vertical distance falls to zero.", "Holes: 120 mₑ at 5° from c, 140 along b and 670 at 5° from the normal to the bc plane, with a harmonic mean of 180. Their density-of-states mass, with all bands and valleys, is 27.6 mₑ. At the edge's own wavevector, the next band of its spin lies 0.03 eV lower. Among the states within 0.1 eV of the edge, that vertical distance falls to about 0.02 eV.", "The magnetic cell is twice as large as the crystal's primitive cell. That folds the bands, so the next band can be the same one, brought from another wavevector.", "The remaining notes are on the crystal's structure and ground state.", "The magnetic order is undecided, since the lowest states are too close to rank with confidence.", "The gap depends on the order: in r²SCAN+U and on the same k-points, another state, with a net moment of 5.0 μB per formula unit, has a gap that is 0.13 eV narrower."], "on_the_method": {"known_error": "We have no test on magnets or on bands as narrow as its electrons' and holes', whose masses depend strongly on the functional and the U, and whose real carriers often hop as small polarons."}}, "run_times": {"this_property": ["r²SCAN+U single point with band energies, 5 runs (30 atoms, 96 k-points, spin-polarised): from 42 s (bands at 71 k-points) to 2.0 min (bands at 320 k-points) on 16 vCPUs (AMD EPYC), summing to 7.7 min.", "BoltzTraP2, band interpolation and Boltzmann transport (30 atoms, 14 bands, 614 irreducible k-points): 9 s on 4 vCPUs (Intel Xeon).", "Together these used 2.1 vCPU-hours."]}}